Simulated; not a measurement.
{"formula": "Mg2PdBi", "space_group": "Pmma", "property": "plasma frequency and Fermi velocity", "method": {"name": "r²SCAN", "program": "The DFT code and BoltzTraP2 26.3.1", "known_error": "In our tests on 28 metals, its plasma frequencies missed the measured ones by 13% in the median and were mostly too high, most of all in the magnets Fe and FeSn, at 1.7 and 2.6 times the measured."}, "notes": ["BoltzTraP2 interpolated the bands from 3630 irreducible k-points. The sums over the Fermi surface are at 300 K, without spin–orbit coupling. The plasma frequency is Drude's, unscreened. All electrons are taken to have one mean free path λ, which isn't calculated. Correlations that make electrons heavier are left out."], "values": {"plasma_frequency_eV": 5.78, "rms_fermi_velocity_1e5_m_per_s": 8.66, "resistivity_times_mean_free_path_1e-16_ohm_m2": 14.1, "lowest_plasma_frequency_eV": 4.54, "highest_plasma_frequency_eV": 7.15, "resistivity_times_mean_free_path_along_best_axis_1e-16_ohm_m2": 10.4, "resistivity_times_mean_free_path_along_worst_axis_1e-16_ohm_m2": 20.1}, "structure": {"cell": {"a": 4.515, "b": 3.1, "c": 12.709}, "sites": [["Mg", "2e", 0.25, 0, 0.0933], ["Mg", "2e", 0.25, 0, 0.7372], ["Pd", "2f", 0.25, 0.5, 0.9153], ["Bi", "2f", 0.25, 0.5, 0.3868]], "relaxed_in": "r²SCAN", "starting_structure": "a calculated one from the Alexandria database"}, "ground_state": {"method": "r²SCAN", "program": "dft", "energy_above_hull_meV_per_atom": 122, "magnetic_order": "none"}, "notes_on_the_results": {"notes": ["The plasma frequency is 7.15 eV along b, 5.32 along a and 4.54 along c, with a root mean square of 5.78. On their own k-mesh, these sums have 0.38 states per eV and atom at the Fermi level.", "The resistivity times λ is 10.4 × 10⁻¹⁶ Ω m² along b, 15.0 along a and 20.1 along c, with a harmonic mean of 14.1."]}, "run_times": {"this_property": ["r²SCAN single point with band energies (8 atoms, 294 k-points, bands at 90 k-points): 14 s on 4 vCPUs (AMD EPYC).", "r²SCAN single point with band energies, 9 runs (8 atoms, 294 k-points): from 8 s (bands at 215 k-points) to 40 s (bands at 1,815 k-points) on 16 vCPUs, summing to 3.2 min.", "BoltzTraP2, band interpolation and Boltzmann transport, 4 runs (8 atoms, 6 bands): from 11 s (90 irreducible k-points) to 20 s (1,364 irreducible k-points) on 4 vCPUs (Intel Xeon), summing to 61 s.", "BoltzTraP2, band interpolation and Boltzmann transport (8 atoms, 6 bands, 3,630 irreducible k-points): 49 s on 32 vCPUs (Intel Xeon).", "Together these used 82 vCPU-minutes."]}}